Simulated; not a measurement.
{"formula": "BaCu2Sb2", "space_group": "I4/mmm", "property": "plasma frequency and Fermi velocity", "method": {"name": "r²SCAN", "program": "The DFT code and BoltzTraP2 26.3.1", "known_error": "In our tests on 28 metals, its plasma frequencies missed the measured ones by 13% in the median and were mostly too high, most of all in the magnets Fe and FeSn, at 1.7 and 2.6 times the measured."}, "notes": ["BoltzTraP2 interpolated the bands from 153 irreducible k-points. The sums over the Fermi surface are at 300 K, without spin–orbit coupling. The plasma frequency is Drude's, unscreened. All electrons are taken to have one mean free path λ, which isn't calculated. Correlations that make electrons heavier are left out.", "The remaining notes are on the crystal's structure and ground state.", "A crystal with this formula and space group has been made, but this one began from another, predicted structure, and needn't have the same arrangement of atoms."], "caution": "The crystal's structure or ground state is in some doubt; see the notes after the results.", "structure": {"cell": {"a": 4.619, "c": 11.357}, "sites": [["Ba", "2a", 0, 0, 0], ["Cu", "4d", 0, 0.5, 0.25], ["Sb", "4e", 0, 0, 0.3636]], "relaxed_in": "r²SCAN", "starting_structure": "a calculated one from the Open Quantum Materials Database"}, "values": {"plasma_frequency_eV": 2.76, "rms_fermi_velocity_1e5_m_per_s": 4.58, "resistivity_times_mean_free_path_1e-16_ohm_m2": 32.6, "lowest_plasma_frequency_eV": 2.52, "highest_plasma_frequency_eV": 2.87, "resistivity_times_mean_free_path_along_best_axis_1e-16_ohm_m2": 30.4, "resistivity_times_mean_free_path_along_worst_axis_1e-16_ohm_m2": 38.2}, "ground_state": {"method": "r²SCAN", "program": "dft", "energy_above_hull_meV_per_atom": 36, "magnetic_order": "none"}, "notes_on_the_results": {"notes": ["The plasma frequency is 2.87 eV in the ab plane and 2.52 along c, with a root mean square of 2.76. On their own k-mesh, these sums have 0.34 states per eV and atom at the Fermi level.", "The resistivity times λ is 30.4 × 10⁻¹⁶ Ω m² in the ab plane and 38.2 along c, with a harmonic mean of 32.6.", "The remaining notes are on the crystal's structure and ground state.", "The crystal lies 36 meV per atom above another structure of this formula, one built by analogy with a form of BaNi₂As₂, in space group C2/m.", "Another structure of this formula, one from the Materials Project in space group P4/nmm, lies 33 meV per atom below the crystal."]}, "run_times": {"this_property": ["r²SCAN single point with band energies, 3 runs (5 atoms, 400 k-points): from 18 s (bands at 65 k-points) to 51 s (bands at 320 k-points) on 4 vCPUs (Intel Xeon), summing to 92 s.", "BoltzTraP2, band interpolation and Boltzmann transport, 2 runs (5 atoms, 3 bands): 5 s (65 irreducible k-points) and 5 s (153 irreducible k-points) on 4 vCPUs (AMD EPYC).", "Together these used 6.8 vCPU-minutes."]}}